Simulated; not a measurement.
{"formula": "NaCa2PuF8", "space_group": "I4/mmm", "property": "relaxed structure and formation energy", "method": {"name": "r²SCAN", "program": "dft", "known_error": "On compounds of Pa to Cm in our tests, with or without rVV10, it missed over 50 measured formation enthalpies by 0.07 to 0.08 eV per atom and 147 volumes by 2.2% on average."}, "notes": ["A learned potential took the relaxation's first steps, and DFT finished it. No distortion of lower symmetry was looked for, except any that an order of spins or orbitals brings, so the crystal may be unstable against one.", "The values with spin–orbit coupling rest on a further run, with no atom moved and the spins started along c. All the others leave it out. With Pa to Cm we haven't tested the coupling's effect on the formation energy against measurement, and it can differ much between functionals and between programs.", "The hull is built from a list of measured and predicted phases of these elements, in the same method. Most of those were relaxed by a learned potential and then loosely by DFT, which in a few left the potential's cell as it was.", "In our tests the cohesive energies of Th to Cm missed by up to 1 eV per atom.", "The density takes Pu's mass number as 244.", "The formation energy is relative to bcc Na, fcc Ca, distorted δ-Pu (not its usual form, antiferromagnetic in r²SCAN, unlike the real metal) and F₂ molecules.", "Our list of phases has no other structure of this formula, so none was compared.", "A partly filled 5f shell has several states in r²SCAN, and a calculation can end in one that is up to 0.1 eV per atom above the lowest, with another gap and another ranking of the magnetic orders.", "The moments on plutonium are the spins alone, without the orbital moment, which opposes the spin and is usually as large or larger. The real moments on plutonium, and their order, may be quite different, or they may vanish. With five 5f electrons plutonium's real moment is about 1 μB at most, and with six it is zero, so a larger spin here doesn't mean a larger real moment.", "Plutonium has no stable isotope, so this crystal is radioactive.", "With spin–orbit coupling a gap in r²SCAN is usually too narrow, so it needn't be nearer the real one than the gap without.", "r²SCAN can choose the wrong magnetic order, or give one to a crystal that really has none."], "caution": "Some of these results are doubtful; see the notes after them.", "values": {"formation_energy_eV_per_atom": -4.007, "energy_above_hull_meV_per_atom": 5, "cohesive_energy_eV_per_atom": 5.3, "band_gap_eV": 0.97, "gap_is_direct": false, "least_direct_gap_eV": 1.01, "density_g_per_cm3": 4.98, "volume_Å3_per_atom": 13.88, "magnetic_order": "ferromagnetic", "kind_of_order_is_decided_in_this_method": false, "net_moment_μB_per_formula_unit": 5.0, "formation_energy_with_spin_orbit_eV_per_atom": -3.996, "band_gap_with_spin_orbit_eV": 0.83, "dimensions_of_bonding": 3, "is_polar": false, "nearest_neighbours_Å": {"Ca–F": 2.36, "Pu–F": 2.38, "Na–F": 2.43}, "neighbours": {"Na": "8 F at 2.43 Å [NaF₈ cube]", "Ca": "8 F at 2.36 Å [CaF₈ cube]", "Pu": "8 F at 2.38 Å [PuF₈ cube]", "F": "2 Ca at 2.36 Å, 1 Pu at 2.38 Å and 1 Na at 2.43 Å"}, "shortest_distances_of_other_pairs_Å": {"Na–Pu": 3.88, "Ca–Ca": 3.88, "Na–Ca": 3.89, "Ca–Pu": 3.89}, "lowest_mixture_of_other_formulas": [{"formula": "CaF2", "space_group": "Fm-3m", "share_of_atoms": 0.5, "formation_energy_eV_per_atom": -4.245, "structure_is_from": "the Materials Project"}, {"formula": "PuF3", "space_group": "P6_3cm", "share_of_atoms": 0.333, "formation_energy_eV_per_atom": -4.194, "structure_is_by_analogy": true}, {"formula": "NaF", "space_group": "Fm-3m", "share_of_atoms": 0.167, "formation_energy_eV_per_atom": -2.951, "structure_is_from": "the Materials Project"}], "energy_above_that_mixture_meV_per_atom": 5}, "structure": {"cell": {"a": 5.491, "c": 11.049}, "sites": [["Na", "2a", 0, 0, 0], ["Ca", "4d", 0, 0.5, 0.25], ["Pu", "2b", 0, 0, 0.5], ["F", "16m", 0.2461, 0.2461, 0.3721]], "relaxed_in": "r²SCAN", "before_relaxation": {"source": "a calculated one, made by putting other elements into a structure from the Materials Project or the Crystallography Open Database and relaxing it with the learned potential PET-OMat", "space_group": "I4/mmm", "cell": {"a": 5.58, "c": 11.164}, "sites": [["Na", "2a", 0, 0, 0], ["Ca", "4d", 0, 0.5, 0.25], ["Pu", "2b", 0, 0, 0.5], ["F", "16m", 0.244, 0.244, 0.3721]]}}, "notes_on_the_results": {"notes": ["The lowest orders that were compared lie within 1 meV per magnetic atom of each other, so in this method the crystal would order only below about 10 K, if at all, unless other pairs of spins couple more strongly.", "Through its 8 F, Na shares edges with 8 Ca and 4 Pu. Through its 8 F, Ca shares edges with 4 Na, 4 Ca and 4 Pu. Through its 8 F, Pu shares edges with 4 Na and 8 Ca.", "The magnetic order is undecided, since the lowest states are too close to rank with confidence.", "A distortion to a lower symmetry strains the crystal by up to 0.5% and shifts atoms by up to 0.03 Å, which is averaged out in the structure that is given. Before that averaging, Pu has 8 F (4 at 2.35 and 4 at 2.40 Å).", "The band gap is indirect, from the zone-boundary point k = (0, 0, 1) to the zone-boundary point k = (0.5, 0.5, 0). Both edges of the gap belong to the majority spin. The least direct gap within one spin lies at the zone-boundary point k = (0.5, 0.5, 0). r²SCAN puts the filled 5f levels of plutonium too high and the empty ones too low, so the real gap may be much wider than r²SCAN's, as it was by 1.5 to 2 eV in our tests of three dioxides. Here k is in the reciprocal axes of the conventional cell.", "A run with spin–orbit coupling can settle in several states, so it was started both afresh and from the saved density of a run without the coupling. The start from the density gives the values with the coupling, since it ended 172 meV per Pu atom below the fresh start, which had a gap of 0.14 eV. These starts can't rule out a still lower state. Each run that read the density was on the DFT code, and its time includes a repeat of the run that saved it."]}, "run_times": {"relaxation_and_ground_state": ["r²SCAN single point, 14 runs (spin-polarised): from 16 s (12 atoms, 75 k-points, light settings) to 91 s (24 atoms, 64 k-points, light settings) on 4 vCPUs (Intel Xeon), summing to 9.2 min.", "r²SCAN single point, 5 runs (spin-polarised): from 9 s (24 atoms, 64 k-points, light settings) to 35 s (12 atoms, 600 k-points) on 16 vCPUs, summing to 2.1 min.", "r²SCAN relaxation, 3 runs (spin-polarised): from 42 s (24 atoms, 60 k-points, 6 steps) to 3.6 min (12 atoms, 128 k-points, 12 steps) on 16 vCPUs, summing to 5.3 min.", "r²SCAN single point with band energies, 2 runs (12 atoms, 245 k-points, spin-polarised): 25 s (bands at 14 k-points) and 38 s (bands at 138 k-points) on 16 vCPUs (Intel Xeon).", "r²SCAN single point with band energies (12 atoms, 75 k-points, bands at 14 k-points, spin-polarised): 76 s on 4 vCPUs (Intel Xeon).", "r²SCAN+SOC single point with band energies, 2 runs (12 atoms, 75 k-points): 45 s (bands at 14 k-points) and 1.9 min (with a search for the band edges over many further k-points) on 16 vCPUs (Intel Xeon).", "r²SCAN+SOC single point with band energies, 2 runs (12 atoms, 75 k-points): 2.3 min (bands at 14 k-points) and 8.4 min (with a search for the band edges over many further k-points) on 4 vCPUs (Intel Xeon).", "Together these used 4.4 vCPU-hours."]}}